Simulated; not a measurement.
{"material": "amorphous SiO₂/largely crystalline HfO₂ with an oxide layer of 75% Ag and 25% Be", "family": "dipole layers between amorphous silica and largely crystalline hafnia", "design": {"dopant": "Be", "codopant": "Ag", "share": 75}, "added_cations_1e14_per_cm2": {"Ag": 5.44, "Be": 1.81}, "method": "Learned potentials made this structure. NEP89 quenched the two films, and PET-MAD relaxed them, and then, with every mass set to 25 u, melted the middle of the stack at 5000 K, held it at 3200 K for 4.5 ps, cooled it to 1400 K in 9 ps and then to 100 K, and relaxed it. r²SCAN at 500 eV (PAW, Γ point, dipole correction) then relaxed it for up to 12 steps, towards 0.12 eV/Å. Atoms tagged 0 stayed where the potentials put them, and those tagged 2 moved as one body. The undoped stacks' and crystalline oxides' values were calculated beforehand in the DFT code, with the same PAW files. A threshold shift is the vacuum step of a blank, which is the same stack with a layer of HfO₂, less this stack's.", "check_against_measurements": "This method missed its check: for six elements, differences between mean shifts were 0.32 V off, where 0.25 was allowed and predicting no change gives 0.44. That supports a large change's direction, and not its size. The other quantities are unchecked. No measured shift was compared for Ag. No measured shift was compared for Be.", "limits": "There is no silicon channel, gate metal or fixed charge, and the layer was put at the interface by hand. The potentials have no explicit long-range electrostatics. PET-MAD's energies favour large dipoles more than r²SCAN's do, so it probably exaggerates differences between layers. The slab's free faces can set its gap. The melt's height is fixed by an assumed volume for each oxide, which the added thickness mostly repeats.", "note": "This is one small glass. Its step scatters from glass to glass by 0.6 to 1.2 V, depending on the layer, so only the mean of many is a prediction. A state's shares are as the DFT code divides it among the atoms, and another division would give other shares.", "zero_of_the_shifts": "The blank only adds HfO₂ to HfO₂, which should shift nothing, yet its vacuum step lies 0.26 ± 0.05 V from that of the stack with no layer, for an unknown cause. So the zero of these shifts is unsure by about that much, and those from the blank were mostly more negative than the measured ones.", "threshold_shift_of_all_cells_V": {"mean": -0.872, "standard_error": 0.078, "cells": 122, "mean_from_the_stack_with_no_layer": -0.612}, "r2SCAN": {"vacuum_step_hafnia_less_silica_eV": 0.024, "slab_gap_eV": 2.262, "highest_filled_state_shares": {"O": 0.68, "Si": 0.0, "Hf": 0.03, "Be": 0.0, "Ag": 0.28}, "lowest_empty_state_shares": {"O": 0.44, "Si": 0.06, "Hf": 0.01, "Be": 0.0, "Ag": 0.49}, "threshold_shift_V": -1.022, "largest_force_left_eV_per_angstrom": 0.07, "dopants": {"Ag": {"effective_coordination_number": 2.82, "oxygen_bond_angstrom": 2.3, "share_of_its_oxygens_on_Si": 0.75, "share_of_its_oxygens_on_Hf": 0.31}, "Be": {"effective_coordination_number": 3.29, "oxygen_bond_angstrom": 1.61, "share_of_its_oxygens_on_Si": 0.57, "share_of_its_oxygens_on_Hf": 0.43}}, "Si_O_Si_bridges": 43, "oxygens_on_one_Si": 10, "O_O_bonds": 0}, "structure_from_the_learned_potentials": {"cell_angstrom": [10.5, 10.5, 28.0], "elements": "O O Si Si Si Si O Si O O O Si O O O O O O O O Si Si Si Si O O O O O O O Si O O O O O O Si O Si O O O Si Si Si Si O O Si Si Si O O O Si O O O O O O Si Si Si O O O O O O Hf O O O Hf O Hf O O Hf Hf O Hf O O O O Hf O Hf Hf O O O O O O O O O O O O O O O O Hf O O Hf Hf O Hf O O O O Hf Hf Hf O Hf Hf Hf Hf O O O O O O Hf O O O O Hf Hf O O Hf O Be Ag Ag O O Ag Ag Be O Ag O Ag", "tags": "0100001111100111010100100100001000100110110110111110111110110001001100001121112222212221222111221122212121111112122221121212122112112221121121211111111111111", "positions_angstrom": [[1.488, 1.186, 6.852], [3.837, 0.926, 10.356], [5.208, 3.607, 6.196], [2.001, 6.512, 8.417], [0.108, 1.765, 7.546], [2.524, 10.424, 6.626], [0.275, 2.805, 11.472], [7.984, 0.885, 11.308], [4.726, 4.35, 12.534], [3.55, 0.988, 13.016], [8.308, 2.195, 10.414], [10.142, 4.735, 7.846], [2.964, 9.984, 8.145], [0.373, 5.109, 12.759], [5.157, 9.199, 9.387], [7.352, 0.938, 12.79], [0.076, 7.246, 5.052], [1.078, 7.563, 12.135], [6.92, 10.474, 6.064], [7.236, 8.759, 12.895], [5.449, 0.636, 6.398], [6.545, 5.991, 6.338], [4.889, 5.639, 11.604], [3.738, 6.014, 6.061], [5.057, 3.62, 7.812], [6.719, 4.019, 9.878], [7.717, 6.801, 5.582], [5.443, 2.107, 5.719], [2.614, 6.814, 5.228], [1.752, 9.341, 5.694], [2.182, 7.266, 9.833], [5.653, 4.68, 8.876], [9.348, 0.839, 7.037], [1.266, 7.563, 7.421], [7.473, 8.027, 10.313], [9.539, 5.99, 7.026], [3.376, 6.123, 7.646], [3.136, 9.157, 11.587], [9.995, 3.754, 12.542], [9.103, 8.836, 6.167], [3.639, 6.848, 15.808], [0.274, 1.583, 9.149], [10.342, 3.314, 7.066], [9.54, 0.303, 11.247], [8.242, 3.793, 10.276], [9.23, 7.217, 5.982], [3.037, 0.298, 11.702], [7.458, 7.535, 11.891], [4.67, 5.35, 9.987], [9.179, 4.407, 9.118], [0.245, 1.361, 10.76], [4.172, 0.146, 9.024], [2.545, 7.668, 11.388], [8.64, 4.287, 11.769], [9.016, 7.008, 12.164], [9.765, 2.936, 13.885], [10.444, 6.672, 12.958], [7.96, 9.428, 8.262], [1.491, 0.517, 11.271], [6.962, 0.074, 10.408], [6.523, 4.466, 5.77], [3.907, 4.44, 5.633], [3.986, 0.092, 5.879], [6.792, 9.277, 9.483], [1.427, 7.761, 5.804], [8.323, 10.082, 6.835], [6.32, 6.382, 11.951], [3.637, 6.642, 11.964], [5.176, 6.732, 5.871], [1.083, 5.178, 8.457], [6.45, 5.825, 7.988], [5.37, 0.556, 8.018], [7.479, 1.53, 18.848], [3.669, 5.756, 17.067], [7.498, 4.272, 21.125], [0.552, 8.271, 16.869], [5.404, 9.161, 16.391], [9.313, 5.581, 19.258], [7.499, 8.053, 22.504], [0.504, 6.806, 20.923], [3.999, 4.278, 21.135], [5.75, 5.389, 21.408], [3.997, 8.056, 22.51], [2.231, 8.004, 18.92], [5.749, 0.145, 21.417], [0.499, 4.277, 21.134], [9.249, 1.507, 22.897], [9.227, 0.298, 19.275], [2.248, 1.512, 22.904], [3.999, 2.808, 22.528], [5.749, 1.509, 22.895], [0.365, 6.905, 18.669], [7.245, 7.464, 18.733], [2.132, 2.843, 19.047], [2.249, 9.204, 22.941], [2.249, 3.957, 22.948], [5.69, 0.633, 19.247], [5.975, 10.128, 14.829], [9.245, 3.952, 22.946], [0.502, 9.531, 21.125], [3.991, 1.559, 20.941], [0.739, 5.739, 17.021], [2.247, 6.762, 22.888], [3.982, 0.089, 17.197], [7.497, 1.554, 20.939], [3.348, 8.369, 16.357], [0.612, 0.295, 17.546], [5.76, 5.823, 19.345], [7.483, 6.217, 17.309], [8.056, 4.41, 18.012], [2.319, 6.438, 14.981], [3.987, 6.807, 20.924], [9.308, 9.772, 17.261], [0.501, 8.054, 22.509], [5.751, 9.2, 22.936], [2.249, 0.15, 21.422], [7.499, 9.527, 21.118], [5.285, 8.173, 18.363], [8.267, 1.131, 17.048], [3.997, 9.531, 21.125], [2.175, 9.491, 17.625], [0.499, 2.807, 22.529], [3.903, 1.562, 18.655], [9.25, 6.757, 22.876], [0.37, 1.809, 18.852], [9.249, 5.388, 21.408], [2.248, 5.394, 21.413], [4.006, 6.727, 18.884], [9.752, 0.187, 15.376], [5.752, 3.954, 22.947], [8.318, 3.764, 16.162], [2.413, 0.301, 19.275], [5.747, 6.76, 22.875], [0.501, 1.559, 20.942], [7.499, 2.805, 22.525], [2.228, 5.461, 19.233], [9.174, 2.895, 18.938], [9.248, 9.198, 22.934], [10.317, 7.025, 14.51], [9.536, 2.196, 15.738], [9.25, 0.144, 21.418], [5.174, 7.166, 15.366], [7.497, 6.801, 20.921], [2.131, 4.196, 17.537], [7.321, 9.048, 17.213], [0.807, 6.842, 15.78], [5.645, 2.42, 12.832], [3.632, 1.877, 15.009], [0.549, 2.892, 16.926], [3.596, 2.835, 16.992], [9.122, 8.997, 14.302], [10.04, 8.661, 10.444], [6.774, 10.114, 13.544], [6.541, 3.206, 18.432], [6.617, 5.319, 15.292], [9.232, 8.159, 18.705], [3.016, 4.622, 13.883]]}, "structure_after_r2SCAN": {"cell_angstrom": [10.5, 10.5, 28.0], "elements": "O O Si Si Si Si O Si O O O Si O O O O O O O O Si Si Si Si O O O O O O O Si O O O O O O Si O Si O O O Si Si Si Si O O Si Si Si O O O Si O O O O O O Si Si Si O O O O O O Hf O O O Hf O Hf O O Hf Hf O Hf O O O O Hf O Hf Hf O O O O O O O O O O O O O O O O Hf O O Hf Hf O Hf O O O O Hf Hf Hf O Hf Hf Hf Hf O O O O O O Hf O O O O Hf Hf O O Hf O Be Ag Ag O O Ag Ag Be O Ag O Ag", "tags": "0100001111100111010100100100001000100110110110111110111110110001001100001121112222212221222111221122212121111112122221121212122112112221121121211111111111111", "positions_angstrom": [[1.488, 1.186, 6.852], [3.843, 0.964, 10.328], [5.208, 3.607, 6.196], [2.001, 6.512, 8.417], [0.108, 1.765, 7.546], [2.524, 10.424, 6.626], [0.324, 2.914, 11.271], [8.01, 0.935, 11.22], [4.671, 4.398, 12.535], [3.574, 1.03, 12.972], [8.331, 2.199, 10.266], [10.142, 4.735, 7.846], [2.964, 9.984, 8.145], [0.398, 5.211, 12.553], [5.133, 9.215, 9.386], [7.361, 1.052, 12.68], [0.076, 7.246, 5.052], [1.031, 7.679, 12.016], [6.92, 10.474, 6.064], [7.214, 8.839, 12.721], [5.449, 0.636, 6.398], [6.545, 5.991, 6.338], [4.85, 5.668, 11.593], [3.738, 6.014, 6.061], [5.057, 3.62, 7.812], [6.696, 3.999, 9.87], [7.717, 6.801, 5.582], [5.443, 2.107, 5.719], [2.614, 6.814, 5.228], [1.752, 9.341, 5.694], [2.202, 7.289, 9.801], [5.653, 4.68, 8.876], [9.348, 0.839, 7.037], [1.266, 7.563, 7.421], [7.385, 7.97, 10.206], [9.539, 5.99, 7.026], [3.376, 6.123, 7.646], [3.144, 9.204, 11.526], [10.054, 3.836, 12.369], [9.103, 8.836, 6.167], [3.568, 7.053, 15.452], [0.303, 1.53, 9.117], [10.342, 3.314, 7.066], [9.563, 0.367, 11.228], [8.228, 3.796, 10.22], [9.23, 7.217, 5.982], [3.051, 0.341, 11.676], [7.413, 7.553, 11.795], [4.666, 5.364, 9.972], [9.145, 4.451, 9.08], [0.277, 1.399, 10.728], [4.172, 0.146, 9.024], [2.536, 7.725, 11.348], [8.63, 4.296, 11.697], [8.983, 7.033, 11.982], [9.899, 2.974, 13.672], [10.406, 6.748, 12.796], [7.96, 9.428, 8.262], [1.505, 0.572, 11.28], [7.002, 0.063, 10.366], [6.523, 4.466, 5.77], [3.907, 4.44, 5.633], [3.986, 0.092, 5.879], [6.767, 9.276, 9.452], [1.427, 7.761, 5.804], [8.323, 10.082, 6.835], [6.294, 6.39, 11.94], [3.608, 6.684, 11.927], [5.176, 6.732, 5.871], [1.083, 5.178, 8.457], [6.45, 5.825, 7.988], [5.37, 0.556, 8.018], [7.411, 1.744, 18.49], [3.614, 5.961, 16.707], [7.431, 4.495, 20.764], [0.498, 8.46, 16.529], [5.321, 9.34, 16.093], [9.235, 5.799, 18.899], [7.432, 8.276, 22.143], [0.436, 7.029, 20.561], [3.931, 4.501, 20.773], [5.682, 5.611, 21.047], [3.93, 8.279, 22.148], [2.173, 8.231, 18.578], [5.682, 0.367, 21.055], [0.432, 4.5, 20.773], [9.181, 1.73, 22.535], [9.162, 0.518, 18.922], [2.18, 1.735, 22.543], [3.931, 3.031, 22.167], [5.682, 1.732, 22.533], [0.309, 7.11, 18.349], [7.194, 7.645, 18.378], [2.102, 3.068, 18.733], [2.182, 9.427, 22.58], [2.181, 4.179, 22.586], [5.629, 0.841, 18.889], [5.881, 10.329, 14.554], [9.178, 4.175, 22.585], [0.434, 9.754, 20.763], [3.924, 1.782, 20.58], [0.692, 5.932, 16.718], [2.18, 6.984, 22.526], [3.902, 0.294, 16.859], [7.43, 1.777, 20.578], [3.275, 8.556, 16.041], [0.53, 0.514, 17.196], [5.699, 6.029, 18.972], [7.437, 6.423, 16.93], [8.006, 4.612, 17.631], [2.241, 6.65, 14.634], [3.919, 7.03, 20.562], [9.221, 9.953, 16.95], [0.433, 8.277, 22.148], [5.684, 9.423, 22.575], [2.182, 0.373, 21.06], [7.432, 9.75, 20.756], [5.227, 8.39, 18.049], [8.147, 1.278, 16.687], [3.93, 9.754, 20.763], [2.094, 9.705, 17.283], [0.431, 3.03, 22.167], [3.849, 1.768, 18.329], [9.183, 6.98, 22.515], [0.347, 2.014, 18.52], [9.181, 5.611, 21.047], [2.181, 5.617, 21.052], [3.949, 6.942, 18.53], [9.705, 0.337, 15.065], [5.684, 4.177, 22.586], [8.303, 3.944, 15.795], [2.324, 0.531, 18.917], [5.68, 6.983, 22.513], [0.433, 1.782, 20.58], [7.431, 3.028, 22.163], [2.179, 5.689, 18.89], [9.134, 3.092, 18.519], [9.18, 9.42, 22.573], [10.188, 7.103, 14.322], [9.509, 2.341, 15.506], [9.183, 0.367, 21.056], [5.098, 7.382, 15.003], [7.43, 7.024, 20.559], [2.088, 4.405, 17.218], [7.257, 9.214, 16.88], [0.741, 7.044, 15.529], [5.736, 2.567, 12.844], [3.606, 2.054, 14.821], [0.553, 3.095, 16.606], [3.579, 3.068, 16.692], [9.178, 9.159, 13.974], [9.974, 8.714, 10.327], [6.76, 10.211, 13.359], [6.489, 3.412, 18.04], [6.595, 5.567, 14.904], [9.181, 8.364, 18.372], [2.824, 4.6, 13.812]]}, "run_times": ["melt and quench of 2 cells with the learned potential PET-MAD, 64 runs (157 atoms): 2,013 to 5,368 s each on 4 vCPUs (AMD EPYC, Intel Xeon).", "r²SCAN relaxation, 124 runs (157 atoms): 107 to 749 s each on 16 vCPUs (AMD EPYC, Intel Xeon).", "HSE06 single point, 4 runs (157 atoms): 592 to 692 s each on 16 vCPUs (AMD EPYC)."]}